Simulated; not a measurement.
{"formula": "RbKTe", "space_group": "F-43m", "property": "effective masses", "method": {"name": "r²SCAN+rVV10 without spin–orbit coupling or phonons, as the bare bands' conductivity masses, averaged over each edge's carriers at 300 K", "program": "The DFT code and BoltzTraP2 26.3.1", "known_error": "We have no test on bands as narrow as its holes', whose masses depend strongly on the functional, and whose real carriers often hop as small polarons, while in our tests the electrons' masses of 12 semiconductors were 8% off HSE06's."}, "notes": ["The distance to the next band is the least at one k-point, among the states within 0.1 eV of the edge.", "Spin–orbit coupling on its heavy atoms can change the masses markedly.", "Spin–orbit coupling splits a degenerate valence top, and in our tests on nine cubic crystals made the holes' density-of-states mass 1.8 times lighter.", "The remaining notes are on the crystal's structure and ground state.", "The gap in r²SCAN+rVV10 is typically 20 to 30% too narrow, by our tests.", "With spin–orbit coupling a gap in r²SCAN+rVV10 is usually too narrow, so it needn't be nearer the real one than the gap without."], "values": {"electron_mass_mₑ": 0.32, "electron_density_of_states_mass_mₑ": 0.31, "effective_density_of_conduction_states_at_300_K_per_cm3": 4.4e+18, "conduction_bottom_at": "Γ", "distance_to_the_next_conduction_band_eV": 2.6, "hole_mass_mₑ": 16, "hole_density_of_states_mass_mₑ": 32, "effective_density_of_valence_states_at_300_K_per_cm3": 4.6e+21, "valence_top_at": "X", "distance_to_the_next_valence_band_eV": 0.0}, "structure": {"cell": {"a": 8.311}, "sites": [["Rb", "4a", 0, 0, 0], ["K", "4b", 0.5, 0.5, 0.5], ["Te", "4c", 0.25, 0.25, 0.25]], "relaxed_in": "r²SCAN+rVV10", "starting_structure": "a calculated one from the Open Quantum Materials Database"}, "ground_state": {"method": "r²SCAN+rVV10", "program": "dft", "energy_above_hull_meV_per_atom": 36, "magnetic_order": "none"}, "notes_on_the_results": {"notes": ["Two bands meet at the valence top, to within 5 meV.", "The remaining notes are on the crystal's structure and ground state.", "The crystal lies 36 meV per atom above another structure of this formula, one built by analogy in space group Pnma."]}, "run_times": {"this_property": ["r²SCAN+rVV10 single point with band energies, 6 runs (3 atoms, 4×4×4 k-mesh): from 5 s (bands at 14 k-points) to 25 s (bands at 320 k-points) on 4 vCPUs (Intel Xeon), summing to 88 s.", "BoltzTraP2, band interpolation and Boltzmann transport (3 atoms, 4 bands, 232 irreducible k-points): 9 s on 4 vCPUs (AMD EPYC).", "Together these used 6.5 vCPU-minutes."]}}